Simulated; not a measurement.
{"series": "GaN with 4 Ca on cation sites and 4 X on cation sites, in a cell of 48 formula units, stress-free", "what_changes": "the element X", "about": "These values are gathered from the members' own records, and the series may have further members that aren't given here. A pair of members is compared in the methods that have both. The methods disagree on it if two put it in opposite orders, each by more than any stated margin, and it's otherwise too close to tell if one is within that margin. Signs are counted likewise. A percentage is null where the mean size is within the margin. Agreement between methods doesn't show that they're right.", "quantities": [{"quantity": "the rock salt phase's energy over the wurtzite phase's, in meV per formula unit", "methods_and_checks": ["DFT, from structures that the learned potential PET-MAD proposed. Each semilocal functional has its own relaxations, and any other method is a single point on those of r²SCAN+rVV10. Rock salt's cations are always quasi-random. The nearest checks against measurements follow, for r²SCAN+rVV10. The dopant's share past which rock salt is lower than wurtzite, against where it first appears in films: 33% off on 4 values (mark 25%). This missed our marks. It's 49% against 35 to 40% in AlScN, 37% against 58% in ZnMgO, and 19% against 30% in AlCrN."], "members": [{"member": "Ti", "r²SCAN+rVV10": 613.2, "r²SCAN": 667.7, "PBEsol": 579.0, "LDA": 583.2, "HSE06": 682.9}, {"member": "Zr", "r²SCAN+rVV10": 599.1, "r²SCAN": 639.2, "PBEsol": 562.1, "LDA": 570.4, "HSE06": 656.3}, {"member": "Hf", "note": "Its own record lists a doubt. In r²SCAN, the rock salt phase distorted past our own limit of 0.40 Å rms.", "r²SCAN+rVV10": 597.8, "PBEsol": 564.7, "LDA": 571.5, "HSE06": 663.3}, {"member": "Si", "r²SCAN+rVV10": 711.8, "r²SCAN": 762.0, "PBEsol": 661.2, "LDA": 671.7, "HSE06": 772.0}, {"member": "Ge", "r²SCAN+rVV10": 702.3, "r²SCAN": 756.7, "PBEsol": 661.5, "LDA": 670.9, "HSE06": 774.0}, {"member": "Sn", "note": "Its own record lists a doubt. In r²SCAN, the rock salt phase distorted past our own limit of 0.40 Å rms. In PBEsol, the rock salt phase distorted past our own limit of 0.40 Å rms.", "r²SCAN+rVV10": 657.3, "LDA": 636.0, "HSE06": 730.0}], "agreement": {"margin": 2.0, "all methods": {"on_each_member's_sign": {"agree": 6, "disagree": 0}, "on_each_pair's_order": {"agree": 13, "disagree": 0, "too_close_to_tell": 2}}, "LDA against r²SCAN+rVV10": {"on_each_member's_sign": {"agree": 6, "disagree": 0}, "on_each_pair's_order": {"agree": 13, "disagree": 0, "too_close_to_tell": 2}, "mean_difference": -29.6, "mean_absolute_difference_as_percent_of_the_mean_size": 4.6, "mean_absolute_difference_in_changes_between_members_as_percent_of_their_mean_size": 12.0}, "HSE06 against r²SCAN+rVV10": {"on_each_member's_sign": {"agree": 6, "disagree": 0}, "on_each_pair's_order": {"agree": 13, "disagree": 0, "too_close_to_tell": 2}, "mean_difference": 66.2, "mean_absolute_difference_as_percent_of_the_mean_size": 10.2, "mean_absolute_difference_in_changes_between_members_as_percent_of_their_mean_size": 12.6}, "PBEsol against r²SCAN+rVV10": {"on_each_member's_sign": {"agree": 5, "disagree": 0}, "on_each_pair's_order": {"agree": 8, "disagree": 0, "too_close_to_tell": 2}, "mean_difference": -39.1, "mean_absolute_difference_as_percent_of_the_mean_size": 6.1, "mean_absolute_difference_in_changes_between_members_as_percent_of_their_mean_size": 12.6}, "r²SCAN against r²SCAN+rVV10": {"on_each_member's_sign": {"agree": 4, "disagree": 0}, "on_each_pair's_order": {"agree": 6, "disagree": 0}, "mean_difference": 49.8, "mean_absolute_difference_as_percent_of_the_mean_size": 7.6, "mean_absolute_difference_in_changes_between_members_as_percent_of_their_mean_size": 11.1}}}, {"quantity": "the wurtzite phase's gap, in eV", "methods_and_checks": ["DFT, from structures that the learned potential PET-MAD proposed. Each semilocal functional has its own relaxations, and any other method is a single point on those of r²SCAN+rVV10. The gap counts a defect's level. The nearest checks against measurements follow. The HSE06 gap, against AlScN, AlBN, AlYN and ZnMgO films: 12% off on 13 values (mark 10%); the changes are 39% off; 7 of 8 go the right way. This missed our marks."], "members": [{"member": "Ti", "r²SCAN+rVV10": 2.04, "r²SCAN": 2.04, "PBEsol": 1.72, "LDA": 1.72, "HSE06": 2.98}, {"member": "Zr", "r²SCAN+rVV10": 2.07, "r²SCAN": 2.07, "PBEsol": 1.63, "LDA": 1.81, "HSE06": 2.95}, {"member": "Hf", "r²SCAN+rVV10": 2.06, "r²SCAN": 2.06, "PBEsol": 1.61, "LDA": 1.81, "HSE06": 2.94}, {"member": "Si", "r²SCAN+rVV10": 2.02, "r²SCAN": 2.02, "PBEsol": 1.56, "LDA": 1.78, "HSE06": 2.94}, {"member": "Ge", "r²SCAN+rVV10": 1.77, "r²SCAN": 1.76, "PBEsol": 1.32, "LDA": 1.52, "HSE06": 2.69}, {"member": "Sn", "r²SCAN+rVV10": 1.53, "r²SCAN": 1.53, "PBEsol": 1.12, "LDA": 1.28, "HSE06": 2.42}], "agreement": {"margin": 0.03, "all methods": {"on_each_member's_sign": {"agree": 6, "disagree": 0}, "on_each_pair's_order": {"agree": 9, "disagree": 3, "too_close_to_tell": 3}}, "r²SCAN against r²SCAN+rVV10": {"on_each_member's_sign": {"agree": 6, "disagree": 0}, "on_each_pair's_order": {"agree": 11, "disagree": 0, "too_close_to_tell": 4}, "mean_difference": -0.00167, "mean_absolute_difference_as_percent_of_the_mean_size": 0.1, "mean_absolute_difference_in_changes_between_members_as_percent_of_their_mean_size": 1.4}, "PBEsol against r²SCAN+rVV10": {"on_each_member's_sign": {"agree": 6, "disagree": 0}, "on_each_pair's_order": {"agree": 11, "disagree": 0, "too_close_to_tell": 4}, "mean_difference": -0.422, "mean_absolute_difference_as_percent_of_the_mean_size": 22.0, "mean_absolute_difference_in_changes_between_members_as_percent_of_their_mean_size": 23.1}, "LDA against r²SCAN+rVV10": {"on_each_member's_sign": {"agree": 6, "disagree": 0}, "on_each_pair's_order": {"agree": 9, "disagree": 0, "too_close_to_tell": 6}, "mean_difference": -0.262, "mean_absolute_difference_as_percent_of_the_mean_size": 13.7, "mean_absolute_difference_in_changes_between_members_as_percent_of_their_mean_size": 12.0}, "HSE06 against r²SCAN+rVV10": {"on_each_member's_sign": {"agree": 6, "disagree": 0}, "on_each_pair's_order": {"agree": 9, "disagree": 0, "too_close_to_tell": 6}, "mean_difference": 0.905, "mean_absolute_difference_as_percent_of_the_mean_size": 47.3, "mean_absolute_difference_in_changes_between_members_as_percent_of_their_mean_size": 12.5}}}, {"quantity": "the barrier to uniform reversal by the layered hexagonal structure, in meV per formula unit", "methods_and_checks": ["DFT, from structures that the learned potential PET-MAD proposed. Each semilocal functional has its own relaxations, and any other method is a single point on those of r²SCAN+rVV10. A barrier is its top over the starting state, so it leaves out the larger climb from any lower structure on the way. Barriers have no measured values. The nearest checks against measurements follow, for r²SCAN+rVV10. The steepest slope of a uniform reversal's energy against its polarisation, in stress-free cells, against alloy films' coercive fields: 4.0 times as large on 9 values (mark 50%). This missed our marks. In clamped AlScN it's 6 times. Films switch by nuclei and moving walls. That slope's relative changes, against those of coercive fields: the changes are 39% off; 12 of 14 go the right way. This met our marks."], "members": [{"member": "Ti", "r²SCAN+rVV10": 350.2, "r²SCAN": 359.5, "PBEsol": 325.6, "LDA": 333.7, "HSE06": 359.2}, {"member": "Zr", "r²SCAN+rVV10": 340.0, "r²SCAN": 348.3, "PBEsol": 316.0, "LDA": 324.8, "HSE06": 345.5}, {"member": "Hf", "r²SCAN+rVV10": 341.0, "r²SCAN": 349.6, "PBEsol": 317.9, "LDA": 326.9, "HSE06": 347.0}, {"member": "Si", "r²SCAN+rVV10": 429.0, "r²SCAN": 438.0, "PBEsol": 397.4, "LDA": 409.1, "HSE06": 435.8}, {"member": "Ge", "r²SCAN+rVV10": 421.7, "r²SCAN": 430.8, "PBEsol": 394.6, "LDA": 406.4, "HSE06": 430.1}, {"member": "Sn", "r²SCAN+rVV10": 388.8, "r²SCAN": 397.0, "PBEsol": 367.6, "LDA": 378.8, "HSE06": 396.4}], "agreement": {"margin": 2.0, "all methods": {"on_each_member's_sign": {"agree": 6, "disagree": 0}, "on_each_pair's_order": {"agree": 14, "disagree": 0, "too_close_to_tell": 1}}, "r²SCAN against r²SCAN+rVV10": {"on_each_member's_sign": {"agree": 6, "disagree": 0}, "on_each_pair's_order": {"agree": 14, "disagree": 0, "too_close_to_tell": 1}, "mean_difference": 8.75, "mean_absolute_difference_as_percent_of_the_mean_size": 2.3, "mean_absolute_difference_in_changes_between_members_as_percent_of_their_mean_size": 1.1}, "PBEsol against r²SCAN+rVV10": {"on_each_member's_sign": {"agree": 6, "disagree": 0}, "on_each_pair's_order": {"agree": 14, "disagree": 0, "too_close_to_tell": 1}, "mean_difference": -25.3, "mean_absolute_difference_as_percent_of_the_mean_size": 6.7, "mean_absolute_difference_in_changes_between_members_as_percent_of_their_mean_size": 8.9}, "LDA against r²SCAN+rVV10": {"on_each_member's_sign": {"agree": 6, "disagree": 0}, "on_each_pair's_order": {"agree": 14, "disagree": 0, "too_close_to_tell": 1}, "mean_difference": -15.2, "mean_absolute_difference_as_percent_of_the_mean_size": 4.0, "mean_absolute_difference_in_changes_between_members_as_percent_of_their_mean_size": 7.8}, "HSE06 against r²SCAN+rVV10": {"on_each_member's_sign": {"agree": 6, "disagree": 0}, "on_each_pair's_order": {"agree": 14, "disagree": 0, "too_close_to_tell": 1}, "mean_difference": 7.22, "mean_absolute_difference_as_percent_of_the_mean_size": 1.9, "mean_absolute_difference_in_changes_between_members_as_percent_of_their_mean_size": 3.5}}}, {"quantity": "the barrier on the lowest free path found, in meV per formula unit", "methods_and_checks": ["DFT, from structures that the learned potential PET-MAD proposed. Each semilocal functional has its own relaxations, and any other method is a single point on those of r²SCAN+rVV10. A barrier is its top over the starting state, so it leaves out the larger climb from any lower structure on the way. On a free path the rows of atoms needn't reverse in step, so its barrier depends on the cell's size. The main method is r²SCAN+rVV10. The other methods have only the saddle that is highest in the main one. Barriers have no measured values. The nearest checks against measurements follow, for r²SCAN+rVV10. The steepest slope of a uniform reversal's energy against its polarisation, in stress-free cells, against alloy films' coercive fields: 4.0 times as large on 9 values (mark 50%). This missed our marks. In clamped AlScN it's 6 times. Films switch by nuclei and moving walls. That slope's relative changes, against those of coercive fields: the changes are 39% off; 12 of 14 go the right way. This met our marks."], "members": [{"member": "Ti", "r²SCAN+rVV10": 92.1, "r²SCAN": 86.9, "PBEsol": 85.0, "LDA": 90.9, "HSE06": 83.6}, {"member": "Zr", "r²SCAN+rVV10": 92.3, "r²SCAN": 87.5, "PBEsol": 85.6, "LDA": 91.3, "HSE06": 84.2}, {"member": "Hf", "r²SCAN+rVV10": 93.4, "r²SCAN": 88.5, "PBEsol": 86.6, "LDA": 92.4, "HSE06": 85.0}, {"member": "Si", "r²SCAN+rVV10": 96.3, "r²SCAN": 91.3, "PBEsol": 90.1, "LDA": 96.1, "HSE06": 88.3}, {"member": "Ge", "r²SCAN+rVV10": 95.3, "r²SCAN": 89.8, "PBEsol": 88.1, "LDA": 94.4, "HSE06": 86.3}, {"member": "Sn", "r²SCAN+rVV10": 97.6, "r²SCAN": 92.8, "PBEsol": 91.7, "LDA": 97.8, "HSE06": 89.7}], "agreement": {"margin": 2.0, "all methods": {"on_each_member's_sign": {"agree": 6, "disagree": 0}, "on_each_pair's_order": {"agree": 9, "disagree": 0, "too_close_to_tell": 6}}, "r²SCAN against r²SCAN+rVV10": {"on_each_member's_sign": {"agree": 6, "disagree": 0}, "on_each_pair's_order": {"agree": 9, "disagree": 0, "too_close_to_tell": 6}, "mean_difference": -5.03, "mean_absolute_difference_as_percent_of_the_mean_size": 5.3, "mean_absolute_difference_in_changes_between_members_as_percent_of_their_mean_size": 11.6}, "PBEsol against r²SCAN+rVV10": {"on_each_member's_sign": {"agree": 6, "disagree": 0}, "on_each_pair's_order": {"agree": 9, "disagree": 0, "too_close_to_tell": 6}, "mean_difference": -6.65, "mean_absolute_difference_as_percent_of_the_mean_size": 7.0, "mean_absolute_difference_in_changes_between_members_as_percent_of_their_mean_size": 22.5}, "LDA against r²SCAN+rVV10": {"on_each_member's_sign": {"agree": 6, "disagree": 0}, "on_each_pair's_order": {"agree": 9, "disagree": 0, "too_close_to_tell": 6}, "mean_difference": -0.683, "mean_absolute_difference_as_percent_of_the_mean_size": 0.8, "mean_absolute_difference_in_changes_between_members_as_percent_of_their_mean_size": 22.9}, "HSE06 against r²SCAN+rVV10": {"on_each_member's_sign": {"agree": 6, "disagree": 0}, "on_each_pair's_order": {"agree": 9, "disagree": 0, "too_close_to_tell": 6}, "mean_difference": -8.32, "mean_absolute_difference_as_percent_of_the_mean_size": 8.8, "mean_absolute_difference_in_changes_between_members_as_percent_of_their_mean_size": 17.6}}}, {"quantity": "the polarisation that reverses by the layered hexagonal structure, in μC/cm²", "methods_and_checks": ["DFT, from structures that the learned potential PET-MAD proposed. Each semilocal functional has its own relaxations, and any other method is a single point on those of r²SCAN+rVV10. The nearest checks against measurements follow, for r²SCAN+rVV10. The polarisation, against the remanent one of AlScN, AlBN, AlYN, AlGdN, GaScN and ZnMgO films: 7% off on 15 values (mark 10%); the changes are 37% off; 6 of 6 go the right way. This met our marks."], "members": [{"member": "Ti", "r²SCAN+rVV10": 127.7, "r²SCAN": 127.3, "PBEsol": 127.5, "LDA": 129.9}, {"member": "Zr", "r²SCAN+rVV10": 123.0, "r²SCAN": 122.6, "PBEsol": 122.9, "LDA": 125.1}, {"member": "Hf", "r²SCAN+rVV10": 123.5, "r²SCAN": 123.1, "PBEsol": 123.4, "LDA": 125.8}, {"member": "Si", "r²SCAN+rVV10": 132.5, "r²SCAN": 131.8, "PBEsol": 132.1, "LDA": 134.8}, {"member": "Ge", "r²SCAN+rVV10": 130.9, "r²SCAN": 130.2, "PBEsol": 130.4, "LDA": 133.1}, {"member": "Sn", "r²SCAN+rVV10": 126.3, "r²SCAN": 125.7, "PBEsol": 126.0, "LDA": 128.6}], "agreement": {"margin": 0.3, "all methods": {"on_each_member's_sign": {"agree": 6, "disagree": 0}, "on_each_pair's_order": {"agree": 15, "disagree": 0}}, "r²SCAN against r²SCAN+rVV10": {"on_each_member's_sign": {"agree": 6, "disagree": 0}, "on_each_pair's_order": {"agree": 15, "disagree": 0}, "mean_difference": -0.533, "mean_absolute_difference_as_percent_of_the_mean_size": 0.4, "mean_absolute_difference_in_changes_between_members_as_percent_of_their_mean_size": 3.7}, "PBEsol against r²SCAN+rVV10": {"on_each_member's_sign": {"agree": 6, "disagree": 0}, "on_each_pair's_order": {"agree": 15, "disagree": 0}, "mean_difference": -0.267, "mean_absolute_difference_as_percent_of_the_mean_size": 0.2, "mean_absolute_difference_in_changes_between_members_as_percent_of_their_mean_size": 4.2}, "LDA against r²SCAN+rVV10": {"on_each_member's_sign": {"agree": 6, "disagree": 0}, "on_each_pair's_order": {"agree": 15, "disagree": 0}, "mean_difference": 2.23, "mean_absolute_difference_as_percent_of_the_mean_size": 1.8, "mean_absolute_difference_in_changes_between_members_as_percent_of_their_mean_size": 2.0}}}]}